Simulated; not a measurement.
{"series": "Capture at the levels of Au_Si–N_Si in silicon", "what_changes": "the charge", "about": "These values are gathered from the members' own records, and the series may have further members that aren't given here. A pair of members is compared in the methods that have both. The methods disagree on it if two put it in opposite orders, each by more than any stated margin, and it's otherwise too close to tell if one is within that margin. Signs are counted likewise. A percentage is null where the mean size is within the margin. Agreement between methods doesn't show that they're right.", "quantities": [{"quantity": "the level above the valence band, in eV", "methods_and_checks": ["DFT, in supercells of 120 to 224 sites, with the screened hybrid HSE06, r²SCAN with 1/ε∞ of exact exchange (DD-r²SCAN), the middle-range hybrid HISS and plain r²SCAN. Each has its own band edges and its own curves, along the line between the two charges' minima. A small v is a vacancy. HSE06's levels passed their lab check, missing 55 measured ones, mostly in Si, Ge and GaN, by 0.13 eV on average (10% of the gap), while HISS's and r²SCAN's failed it. HSE06's differences within a host missed by 0.14 eV, nearly their own mean size, its only three in oxides were about 0.4 eV too shallow, and no gate oxide or silicon nitride was checked."], "members": [{"member": "(+1/0)", "note": "Its own record has further notes.", "DD-r²SCAN": 0.17, "r²SCAN": 0.05}, {"member": "(0/-1)", "note": "Its own record has further notes.", "HSE06": 0.74, "HISS": 0.92, "r²SCAN": 0.54}]}, {"quantity": "the mean of the two charges' relaxation energies, in eV", "methods_and_checks": ["DFT, in supercells of 120 to 224 sites, with the screened hybrid HSE06, r²SCAN with 1/ε∞ of exact exchange (DD-r²SCAN), the middle-range hybrid HISS and plain r²SCAN. Each has its own band edges and its own curves, along the line between the two charges' minima. A small v is a vacancy. These missed their lab check: 20 in HSE06, mostly in GaN, were too large by 0.17 eV on average (53% of their mean), as an offset and not a factor, though changes within a host were good to 28%."], "members": [{"member": "(+1/0)", "note": "Its own record has further notes.", "HSE06": 0.11, "DD-r²SCAN": 0.1, "HISS": 0.14, "r²SCAN": 0.06}, {"member": "(0/-1)", "note": "Its own record has further notes. r²SCAN's rests on an extended curve.", "HSE06": 0.16, "HISS": 0.18}]}, {"quantity": "the classical barrier to capturing an electron, in eV, where the level is in the gap and the curves give one under 2.5", "methods_and_checks": ["DFT, in supercells of 120 to 224 sites, with the screened hybrid HSE06, r²SCAN with 1/ε∞ of exact exchange (DD-r²SCAN), the middle-range hybrid HISS and plain r²SCAN. Each has its own band edges and its own curves, along the line between the two charges' minima. A small v is a vacancy. These missed their lab check: half of 16 in HSE06 were 0.12 to 2.3 eV where the measured activation energy is under 0.09, so a high one doesn't show that the real capture is slow."], "members": [{"member": "(+1/0)", "note": "Its own record has further notes. HSE06's and r²SCAN's rest on an extended curve."}, {"member": "(0/-1)", "note": "Its own record has further notes. HSE06's, DD-r²SCAN's, HISS's and r²SCAN's rest on an extended curve.", "r²SCAN": 0.02}]}, {"quantity": "the classical barrier to capturing a hole, in eV, where the level is in the gap and the curves give one under 2.5", "methods_and_checks": ["DFT, in supercells of 120 to 224 sites, with the screened hybrid HSE06, r²SCAN with 1/ε∞ of exact exchange (DD-r²SCAN), the middle-range hybrid HISS and plain r²SCAN. Each has its own band edges and its own curves, along the line between the two charges' minima. A small v is a vacancy. These missed their lab check: half of 16 in HSE06 were 0.12 to 2.3 eV where the measured activation energy is under 0.09, so a high one doesn't show that the real capture is slow."], "members": [{"member": "(+1/0)", "note": "Its own record has further notes. HSE06's, DD-r²SCAN's, HISS's and r²SCAN's rest on an extended curve.", "HSE06": 0.02, "DD-r²SCAN": 0.01, "HISS": 0.03, "r²SCAN": 0.0}, {"member": "(0/-1)", "note": "Its own record has further notes. HSE06's, DD-r²SCAN's, HISS's and r²SCAN's rest on an extended curve."}]}]}